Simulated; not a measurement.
{"formula": "Nb12PtIn3", "space_group": "Pmmm", "property": "optical response and colour of a metal", "method": {"name": "r²SCAN", "program": "dft", "known_error": "In our tests on 21 metals, its reflectance near 633 nm missed the measured one by 4 percentage points in the median, but by 19 to 28 in copper, TiN and AuAl₂, and in an earlier test by 38 in VN."}, "notes": ["The spectrum is that of independent particles, without local fields or spin–orbit coupling. The free electrons' damping isn't calculated, but taken as 0.1 eV. The transitions between bands are smeared by 0.1 eV, and their lifetimes, which would smooth peaks and dips, are left out.", "A reflectance is a flat surface's at normal incidence, and the colour is that of its mirror reflection in daylight. They and ε are means over polarisations. The film is free-standing and has that mean ε, and the sunlight is AM1.5G. The sphere is far smaller than the wavelength, and a value for a range is a mean over photon energy.", "The lowest plasmon is taken as the first energy at which ε₁ rises through zero with an ε₂ under 2, or under 5 if that zero is sharp. The strongest peak of energy loss can lie far higher. Over 8 eV ε₁ often grazes zero, so the plasmon can be many eV wide, and another zero could have counted. Its energy hasn't been tested against measurement."], "structure": {"cell": {"a": 5.255, "b": 5.254, "c": 10.613}, "sites": [["Nb", "2m", 0, 0.2564, 0], ["Nb", "2n", 0, 0.2438, 0.5], ["Nb", "2s", 0.5, 0, 0.1165], ["Nb", "2s", 0.5, 0, 0.3694], ["Nb", "4x", 0.2553, 0.5, 0.2437], ["Pt", "1f", 0.5, 0.5, 0], ["In", "1h", 0.5, 0.5, 0.5], ["In", "2q", 0, 0, 0.2502]], "relaxed_in": "r²SCAN", "starting_structure": "a calculated one from the Alexandria database"}, "values": {"unscreened_plasma_energy_of_free_electrons_eV": 2.69, "least_unscreened_plasma_energy_over_polarisations_eV": 2.1, "polarisation_of_plasmon_and_onset": "along b", "lowest_plasmon_eV": 18.9, "interband_onset_eV": null, "reflectance_percent": {"450 nm": 58, "550 nm": 62, "633 nm": 64, "650 nm": 64}, "permittivity_at_633_nm": {"ε1": -6.0, "ε2": 32}, "interband_ε2": {"0.5 eV": 141, "0.75 eV": 64, "1 eV": 46, "1.25 eV": 41, "1.5 eV": 36, "2 eV": 31, "3 eV": 19, "5 eV": 9.7}, "plasmonic_quality_−ε1/ε2_at_633_nm": 0.19, "colour_CIELAB": {"L*": 83, "a*": 1, "b*": 4, "C*": 4}, "sunlight_absorbed_by_an_opaque_piece_percent": 35, "daylight_through_a_10_nm_film_percent": 16, "width_of_hyperbolic_range_eV": 0.0, "absorption_of_a_small_sphere_in_water_um2_per_um3": {"400 to 700 nm": 12, "700 to 1350 nm": 3.7}, "mean_interband_ε2_from_800_to_2500_nm": 57}, "ground_state": {"method": "r²SCAN", "program": "dft", "energy_above_hull_meV_per_atom": 22, "magnetic_order": "none"}, "notes_on_the_results": {"notes": ["The free electrons' plasma energy is 2.69 eV (2.7 along a, 3.2 along b and 2.1 along c). The plasmon is given for light polarised along b, where the crystal conducts best. That polarisation's ε₁ first rises through zero at 1.11 eV, but with an ε₂ of 42 that is too damped to count as a plasmon. The lowest zero that is sharp, or has little loss, is the plasmon at 18.90 eV.", "Up to 8 eV, the mean ε₂ of the transitions between bands has a local peak of 10 at 5.8 eV. For light polarised along b, the ε₂ of the transitions between bands is already over 1 at 0.3 eV, the lowest energy that is looked at, so no onset is given. A clear window, in which it stays under 1 just above the plasmon, is looked for only where the plasmon lies under 5 eV.", "The absorption of a small sphere of it in water has no strong, clear peak between 0.5 and 5 eV, but rises to 55 μm² per μm³ by 5 eV. The sphere's plasmon needs ε₁ near −3.5 and a small ε₂.", "From 1.63 eV to 1.81 eV, ε₁ is negative for one polarisation and positive for another, and that is the widest of several such stretches. But to count as hyperbolic it has to be larger in size than ε₂ in both, and no such range is 0.05 eV wide. Within that stretch it comes nearest at 1.72 eV, where ε is −1.5 + 37i along a, −3.7 + 38i along b and 0.85 + 33i along c."]}, "run_times": {"this_property": ["r²SCAN single point with independent-particle optics (16 atoms, 196 k-points, 98-point k-mesh for the optics, 259 bands, k·p interpolation between the k-points): 5.7 min on 4 vCPUs (Intel Xeon)."]}}